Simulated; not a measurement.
{"formula": "MnFe2Pd6", "space_group": "C2/m", "property": "Bader charges", "method": {"name": "r²SCAN, with Bader's analysis of the density", "program": "our DFT code", "known_error": "In our tests on over 100 crystals, our DFT code's and VASP's mean charges of an element differed by 0.01 e in the median, and by about 0.3 e at most, in perchlorates, where our DFT code's match a calculation with all the electrons."}, "notes": ["Sites are numbered by element in the order of the structure's list, and are given only where an element's atoms differ by 0.05 e or more.", "A Bader charge is not an oxidation state: in a salt it's usually smaller, and in an alloy it also counts how the atoms share the space.", "Our own script averages the atoms' charges, and gives any maximum of the density on a bond between two like atoms of a non-metal or metalloid to those atoms.", "Electrons between the atoms, as in an electride, count as an atom's unless the density has a maximum there.", "The remaining notes are on the crystal's structure and ground state.", "r²SCAN puts the magnetic metals Cr, Fe and Co too low in energy beside many of their compounds, so one that has been made can seem unstable, most of all where that element is among its competing phases.", "r²SCAN can give a metal moments that are too large, or that the real one lacks, and can choose the wrong order."], "caution": "The crystal's structure or ground state is in some doubt; see the notes after the results.", "structure": {"cell": {"a": 8.455, "b": 3.935, "c": 8.092, "beta": 104.18}, "sites": [["Mn", "2a", 0, 0, 0], ["Fe", "4i", 0.3143, 0, 0.7611], ["Pd", "4i", 0.0071, 0, 0.3199], ["Pd", "4i", 0.3354, 0, 0.4421], ["Pd", "4i", 0.3393, 0, 0.1021]], "relaxed_in": "r²SCAN", "starting_structure": "a calculated one from the Alexandria database"}, "values": {"mean_charges_e": {"Mn": 0.87, "Fe": 0.75, "Pd": -0.4}, "charges_of_unlike_sites_e": {"Pd1": -0.39, "Pd2": -0.26, "Pd3": -0.54}, "mean_basin_volumes_Å3": {"Mn": 10.9, "Fe": 11.0, "Pd": 16.3}}, "ground_state": {"method": "r²SCAN", "program": "our DFT code", "energy_above_hull_meV_per_atom": 46, "magnetic_order": "ferromagnetic", "kind_of_order_is_decided_in_this_method": false}, "notes_on_the_results": {"notes": ["The remaining notes are on the crystal's structure and ground state.", "The magnetic order is undecided, since the lowest states are too close to rank with confidence."]}, "run_times": {"this_property": ["Our DFT code, r²SCAN single point with Bader charges (9 atoms, 675 k-points, spin-polarised): 59 s on 16 vCPUs (AMD EPYC)."]}}